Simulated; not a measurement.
{"formula": "AgZn2GaO4", "space_group": "I-42m", "property": "point defect", "of": {"defect": "Ga vacancy"}, "method": {"name": "HSE06 supercell at one k-point, with the atoms held where r²SCAN left them after a search in PBEsol, and corrected for its size", "program": "VASP 6.6.1, with our DFT code for the band gap and the permittivities, and pydefect 0.10.1 for the correction"}, "notes": ["Charges from +3 to −3 were calculated, in a supercell of 64 atoms whose images lie 9.7 Å apart. There, at one mean-value k-point, away from Γ, VASP relaxed 51 defect structures with PBEsol, and then, with r²SCAN, the best at each charge that the defect held. A relaxation stops, often at its first step in the second functional, once it is predicted to gain under 4 meV more in the first or 8 meV in the second, and that gain is counted. One that runs out of steps may have up to 50 meV left. The size correction (after Kumagai and Oba) uses a static permittivity of 9.4 to 10.9 by axis.", "At a charge of −1 or above, the vacancy's holes can bond the anions around it in many ways. So further starting structures brought those anions together, or moved one towards the empty site. The most promising new structures, if any, were also relaxed in r²SCAN, and count where it finds them clearly lower. A still lower one isn't ruled out.", "Only the nearest neighbours are listed, so longer bonds may be left out.", "The remaining notes are on the crystal's structure and ground state.", "r²SCAN puts Cu's and Ag's filled d levels too high, so such a compound's gap is typically 0.8 to 1.5 eV too narrow, and can close."], "caution": "Some of these results are doubtful; see the notes after them.", "structure": {"cell": {"a": 4.84, "c": 8.588}, "sites": [["Ag", "2a", 0, 0, 0], ["Zn", "4d", 0, 0.5, 0.25], ["Ga", "2b", 0, 0, 0.5], ["O", "8i", 0.2091, 0.2091, 0.3637]], "relaxed_in": "r²SCAN", "starting_structure": "a calculated one from the Alexandria database"}, "values": {"host_band_gap_eV": 1.65, "stable_charges": null, "transition_levels": [{"charges": "+2/0", "above_valence_band_eV": null, "below_conduction_band_eV": null}, {"charges": "0/-1", "above_valence_band_eV": 1.34, "below_conduction_band_eV": 0.3}]}, "ground_state": {"method": "r²SCAN", "program": "our DFT code", "energy_above_hull_meV_per_atom": 79, "magnetic_order": "none"}, "notes_on_the_results": {"notes": ["VASP then ran HSE06 on five of the defect's structures and on the perfect cell, with the atoms held. Those are the states that were stable in r²SCAN or might become so, and the hybrid hasn't tested any other charge. The valence-band top is the perfect cell's highest level, moved by r²SCAN's step from its k-point to the true top, and the gap of 1.6 eV is HSE06's by our DFT code.", "The study in r²SCAN has these doubts. At a charge of +1, but for the move of the valence-band top to HSE06's, holes are bound hardly more deeply than in the perfect crystal, if at all, and may lie on the host. So that charge isn't counted. With the Fermi level at the conduction-band bottom, Zn on Ga's site and a distant vacancy of Zn together may cost less, so there this vacancy may turn into such a pair. Whether a charge more positive than −1 is stable isn't known, since that turns on an energy that this method can't give. The hybrid ran only on its structures, so a level beside a charge of +1 isn't settled here either.", "A hybrid can put a charge's structures and spins in another order than r²SCAN does, and tends to favour bonds between anions. So any other one that r²SCAN had relaxed was to be repeated too, if by r²SCAN's differences of energy it would come within 0.2 eV of being stable in HSE06, within 0.5 eV at a charge that HSE06 hadn't yet run, or within 0.8 eV where it has more such bonds than r²SCAN's choice. That added three runs, at a charge of +2 and −1. For the charge of −1, a state with one more such bond and no unpaired electron lies 0.18 eV below the first one that HSE06 ran, and takes its place. r²SCAN had put it 0.52 eV above its own choice.", "As the Fermi level rises through the gap, the defect's charge seems to go from +2 to 0, then −1. (0/−1) lies 1.34 eV above the valence-band top and 0.30 eV below the conduction-band bottom.", "At a charge of −1, its 4 nearest O (at first 1.85 Å away) move by up to 0.2 Å outwards and 0.3 Å inwards, and two O have formed a bond of 1.52 Å. At a charge of 0, with one unpaired electron and 74% of the atoms' spin on two O, its 4 nearest O (at first 1.85 Å away) move by up to 0.1 Å outwards and 0.2 Å inwards, and two O have formed a bond of 1.52 Å. At a charge of +2, with one unpaired electron and 67% of the atoms' spin on one Ag and one O, one O atom nearby moves 2.2 Å, into the empty site, and then has 2 O at 1.47 Å.", "At a charge of +2, HSE06 leaves a force of 0.9 eV/Å, net of any in the perfect cell, on an atom, so that state might gain up to some tenths of an eV by relaxing.", "In r²SCAN another spin lay about as low at a charge of +1. The hybrid wasn't run with that spin, so such a charge may be more stable than it seems here.", "Separate calculations, on this crystal or similar ones, suggest that, at a charge of 0, −1, −2 or −3, the vacancy may have a lower structure than this search found, in which an atom of another element has left its own site for the empty one. So the values that this is estimated to change most aren't given, and others may be off by some tenths of an eV. The other values and notes are for the structures that were found, which may persist behind a barrier that wasn't calculated."], "on_the_method": {"known_error": "This sort of defect wasn't checked systematically, but donors' levels deeper than 0.1 eV were 0.3 eV from measured ones on average, and anion vacancies' 0.5 eV."}}, "run_times": {"this_property": ["Our DFT code, r²SCAN single point (8 atoms, 5×5×5 k-mesh): 4 s on 4 vCPUs (AMD EPYC 9R45).", "Our DFT code, HSE06 single point (8 atoms, 6×6×6 k-mesh): 22 s on 16 vCPUs (AMD EPYC).", "Our DFT code, r²SCAN single point with band energies (8 atoms, 6×6×6 k-mesh, bands at 4 k-points): 7 s on 4 vCPUs (AMD EPYC).", "Our DFT code, r²SCAN DFPT Γ-point phonons, permittivity and Born charges with their ground state (8 atoms, 432 k-points, 12×12×12 k-mesh for the density and further k-points of its own for the field's response): 2.1 min on 16 vCPUs (AMD EPYC).", "pydefect, finite-size charge corrections, 68 runs: 1 to 4 s each on 4 vCPUs, summing to 2.7 min.", "Its runs, timed or not, include those on the perfect crystal, and the semilocal search for the defect's structures."]}}